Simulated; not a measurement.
{"formula": "Zr2PdZn6", "space_group": "P-3m1", "property": "Bader charges", "method": {"name": "r²SCAN, with Bader's analysis of the density", "program": "our DFT code", "known_error": "In our tests on over 100 crystals, our DFT code's and VASP's mean charges of an element differed by 0.01 e in the median, and by about 0.3 e at most, in perchlorates, where our DFT code's match a calculation with all the electrons."}, "notes": ["A Bader charge is not an oxidation state: in a salt it's usually smaller, and in an alloy it also counts how the atoms share the space.", "Our own script averages the atoms' charges, and gives any maximum of the density on a bond between two like atoms of a non-metal or metalloid to those atoms.", "Electrons between the atoms, as in an electride, count as an atom's unless the density has a maximum there."], "structure": {"cell": {"a": 5.504, "c": 5.495}, "sites": [["Zr", "2d", "1/3", "2/3", 0.146], ["Pd", "1a", 0, 0, 0], ["Zn", "6i", 0.1798, 0.8202, 0.6704]], "relaxed_in": "r²SCAN", "starting_structure": "a calculated one from the Alexandria database"}, "values": {"mean_charges_e": {"Zr": 1.43, "Pd": -0.94, "Zn": -0.32}, "mean_basin_volumes_Å3": {"Zr": 16.1, "Pd": 19.4, "Zn": 15.4}}, "ground_state": {"method": "r²SCAN", "program": "our DFT code", "energy_above_hull_meV_per_atom": 66, "magnetic_order": "none"}, "run_times": {"this_property": ["Our DFT code, r²SCAN single point with Bader charges (9 atoms, 9×9×9 k-mesh): 28 s on 4 vCPUs (AMD EPYC)."]}}